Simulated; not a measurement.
{"series": "Permittivity and gap: perovskite SrZrO₃, as a (110) film under biaxial strain", "what_changes": "the strain", "about": "These values are gathered from the members' own records, and the series may have further members that aren't given here. A pair of members is compared in the methods that have both. The methods disagree on it if two put it in opposite orders, each by more than any stated margin, and it's otherwise too close to tell if one is within that margin. Signs are counted likewise. A percentage is null where the mean size is within the margin. Agreement between methods doesn't show that they're right.", "quantities": [{"quantity": "1000 over the static permittivity normal to the film", "methods_and_checks": ["DFT in VASP at 0 K, in small ordered cells, from structures that the learned potential PET-MAD proposed. Each functional has its own relaxations. A ferroelectric cell's permittivity is that of one frozen domain. So a dopant or strain that makes it more polar can lower it here, and yet raise it at room temperature, by bringing the Curie point nearer. No such permittivity has a check against measurements. Of the checks against measurements that bear on such cells, r²SCAN+rVV10 passed 2 and missed 1, as the members' records say."], "members": [{"member": "−2%", "r²SCAN+rVV10": 29.2, "PBEsol": 27.7, "LDA": 31.3}, {"member": "0%", "r²SCAN+rVV10": 28.5, "PBEsol": 25.8, "LDA": 29.2}, {"member": "+2%", "r²SCAN+rVV10": 29.7, "PBEsol": 27.0, "LDA": 30.3}], "agreement": {"margin": 0.4, "all methods": {"on_each_member's_sign": {"agree": 3, "disagree": 0}, "on_each_pair's_order": {"agree": 2, "disagree": 1}}, "PBEsol against r²SCAN+rVV10": {"on_each_member's_sign": {"agree": 3, "disagree": 0}, "on_each_pair's_order": {"agree": 2, "disagree": 1}, "mean_difference": -2.3, "mean_absolute_difference_as_percent_of_the_mean_size": 7.9, "mean_absolute_difference_in_changes_between_members_as_percent_of_their_mean_size": 100.0}, "LDA against r²SCAN+rVV10": {"on_each_member's_sign": {"agree": 3, "disagree": 0}, "on_each_pair's_order": {"agree": 2, "disagree": 1}, "mean_difference": 1.13, "mean_absolute_difference_as_percent_of_the_mean_size": 3.9, "mean_absolute_difference_in_changes_between_members_as_percent_of_their_mean_size": 125.0}}}, {"quantity": "1000 over the mean static permittivity", "methods_and_checks": ["DFT in VASP at 0 K, in small ordered cells, from structures that the learned potential PET-MAD proposed. Each functional has its own relaxations. A ferroelectric cell's permittivity is that of one frozen domain. So a dopant or strain that makes it more polar can lower it here, and yet raise it at room temperature, by bringing the Curie point nearer. No such permittivity has a check against measurements. Of the checks against measurements that bear on such cells, r²SCAN+rVV10 passed 2 and missed 1, as the members' records say."], "members": [{"member": "−2%", "r²SCAN+rVV10": 34.0, "PBEsol": 31.8, "LDA": 34.8}, {"member": "0%", "r²SCAN+rVV10": 29.0, "PBEsol": 26.5, "LDA": 29.9}, {"member": "+2%", "r²SCAN+rVV10": 24.3, "PBEsol": 21.6, "LDA": 25.4}], "agreement": {"margin": 0.5, "all methods": {"on_each_member's_sign": {"agree": 3, "disagree": 0}, "on_each_pair's_order": {"agree": 3, "disagree": 0}}, "PBEsol against r²SCAN+rVV10": {"on_each_member's_sign": {"agree": 3, "disagree": 0}, "on_each_pair's_order": {"agree": 3, "disagree": 0}, "mean_difference": -2.47, "mean_absolute_difference_as_percent_of_the_mean_size": 8.5, "mean_absolute_difference_in_changes_between_members_as_percent_of_their_mean_size": 5.2}, "LDA against r²SCAN+rVV10": {"on_each_member's_sign": {"agree": 3, "disagree": 0}, "on_each_pair's_order": {"agree": 3, "disagree": 0}, "mean_difference": 0.933, "mean_absolute_difference_as_percent_of_the_mean_size": 3.2, "mean_absolute_difference_in_changes_between_members_as_percent_of_their_mean_size": 3.1}}}, {"quantity": "the permittivity between fields of ±1 MV/cm normal to the film", "methods_and_checks": ["DFT in VASP at 0 K, in small ordered cells, from structures that the learned potential PET-MAD proposed. Each functional has its own relaxations. For such cells it has no check against measurements."], "members": [{"member": "−2%", "r²SCAN+rVV10": 34.0, "PBEsol": 36.0, "LDA": 31.8}, {"member": "0%", "r²SCAN+rVV10": 35.2, "PBEsol": 38.5, "LDA": 34.2}, {"member": "+2%", "r²SCAN+rVV10": 33.6, "PBEsol": 37.1, "LDA": 33.6}], "agreement": {"margin": 1.0, "all methods": {"on_each_member's_sign": {"agree": 3, "disagree": 0}, "on_each_pair's_order": {"agree": 1, "disagree": 0, "too_close_to_tell": 2}}, "PBEsol against r²SCAN+rVV10": {"on_each_member's_sign": {"agree": 3, "disagree": 0}, "on_each_pair's_order": {"agree": 2, "disagree": 0, "too_close_to_tell": 1}, "mean_difference": 2.93, "mean_absolute_difference_as_percent_of_the_mean_size": 8.6, "mean_absolute_difference_in_changes_between_members_as_percent_of_their_mean_size": 93.7}, "LDA against r²SCAN+rVV10": {"on_each_member's_sign": {"agree": 3, "disagree": 0}, "on_each_pair's_order": {"agree": 1, "disagree": 0, "too_close_to_tell": 2}, "mean_difference": -1.07, "mean_absolute_difference_as_percent_of_the_mean_size": 3.1, "mean_absolute_difference_in_changes_between_members_as_percent_of_their_mean_size": 137.5}}}, {"quantity": "the gap, in eV", "methods_and_checks": ["DFT in VASP at 0 K, in small ordered cells, from structures that the learned potential PET-MAD proposed. Each functional has its own relaxations, but for the hybrids and any G₀W₀, which are on the r²SCAN+rVV10 structures. Of the checks against measurements that bear on such cells, HSE06 passed 1 and missed none, as the members' records say."], "members": [{"member": "−2%", "r²SCAN+rVV10": 4.4, "PBEsol": 3.84, "LDA": 3.86, "HSE06": 5.48, "dielectric-dependent hybrid": 5.9}, {"member": "0%", "r²SCAN+rVV10": 4.29, "PBEsol": 3.75, "LDA": 3.79, "HSE06": 5.35, "dielectric-dependent hybrid": 5.77}, {"member": "+2%", "r²SCAN+rVV10": 4.14, "PBEsol": 3.61, "LDA": 3.64, "HSE06": 5.19, "dielectric-dependent hybrid": 5.61}], "agreement": {"margin": 0.02, "all methods": {"on_each_member's_sign": {"agree": 3, "disagree": 0}, "on_each_pair's_order": {"agree": 3, "disagree": 0}}, "PBEsol against r²SCAN+rVV10": {"on_each_member's_sign": {"agree": 3, "disagree": 0}, "on_each_pair's_order": {"agree": 3, "disagree": 0}, "mean_difference": -0.543, "mean_absolute_difference_as_percent_of_the_mean_size": 12.7, "mean_absolute_difference_in_changes_between_members_as_percent_of_their_mean_size": 11.5}, "LDA against r²SCAN+rVV10": {"on_each_member's_sign": {"agree": 3, "disagree": 0}, "on_each_pair's_order": {"agree": 3, "disagree": 0}, "mean_difference": -0.513, "mean_absolute_difference_as_percent_of_the_mean_size": 12.0, "mean_absolute_difference_in_changes_between_members_as_percent_of_their_mean_size": 15.4}, "HSE06 against r²SCAN+rVV10": {"on_each_member's_sign": {"agree": 3, "disagree": 0}, "on_each_pair's_order": {"agree": 3, "disagree": 0}, "mean_difference": 1.06, "mean_absolute_difference_as_percent_of_the_mean_size": 24.9, "mean_absolute_difference_in_changes_between_members_as_percent_of_their_mean_size": 11.5}, "dielectric-dependent hybrid against r²SCAN+rVV10": {"on_each_member's_sign": {"agree": 3, "disagree": 0}, "on_each_pair's_order": {"agree": 3, "disagree": 0}, "mean_difference": 1.48, "mean_absolute_difference_as_percent_of_the_mean_size": 34.7, "mean_absolute_difference_in_changes_between_members_as_percent_of_their_mean_size": 11.5}}}]}